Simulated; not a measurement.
{"film": "amorphous In–Zn oxide (In:Zn = 1:1)", "defect": "an oxygen vacancy", "method": "Plane-wave PAW DFT in VASP 6.6.1, with the potentials In_d, Ga_d_GW, Zn, O and H, at 450 eV, in a periodic amorphous cell of about 72 metal atoms, made self-consistent at the one k-point (¼, ¼, ¼). Each run begins with a rough one in PBEsol, which in a charged cell gives a BRMIX warning, as it starts from neutral atoms. Every run is a single point at a structure that r²SCAN relaxed in our DFT code, in a cell that a learned potential had quenched. A defect's structure is a minimum from a search about one site. It needn't be the lowest there, nor its charge the stable one. The cell has one defect for about 100 O, and a uniform background cancels any charge. Its O are matched to the perfect film's by the least movement, which also names any vacant site, and a distance from the defect is from the nearest of that site and its H. The O K edge is the absorption of X-rays by one O's 1s electron, in the dipole approximation, as the mean of three polarisations. The cell is made self-consistent, without spin, with a whole 1s electron or half of one taken from that O and from the cell, in the meta-GGA r²SCAN or LAK. With that density held, the empty levels are found at four special k-points. A line's energy is its level, plus the cost in total energy of the whole hole in the same functional, plus one constant for each method, which puts crystalline ZnO's highest peak at 537.6 eV, the median of seven published spectra, which span 1.1 eV. Lines are Gaussians, 1 eV wide at half height, and there are no vibrations or excitations of a second electron. Everything is for 528 to 548 eV. The edge is where the cross-section first reaches 0.25 Mb, the mean energy is weighted by it, and a peak is a maximum that stands out by 3% of the highest. An initial-state shift is the depth of r²SCAN's 1s level with no hole, less the mean in the perfect cell. For that, the levels of the half of the atoms that lie furthest from the defect are aligned with the perfect cell's. The O is the hydroxyl's, or at a vacancy the one within 4 Å whose level the vacancy changes most, up or down. It's compared with the O at the same site of the perfect film. A film's spectrum would be the mean over all its O. In, Ga and Zn count as bonded to O within 2.65, 2.35 and 2.5 Å, and to H within 2.45, 2.2 and 2.25, and H to O within 1.3.", "film's_making": "The film is modelled by 7 cubic, periodic and stoichiometric cells of 162 atoms, with no surface and no hydrogen of their own. A learned potential cooled each from a melt, at 10 K/ps from 1,900 to 700 K, at no pressure. 5 more of this film's cells were dropped for beginning to crystallise. r²SCAN relaxed the cells to zero pressure, though a cube keeps a shear stress of about 1 GPa, and aged them: it put a vacancy (neutral, and +2) or a proton at each O, or a hydride beside each metal atom, relaxed, undid that and relaxed again, and kept any form that was over 0.04 eV lower with no O–O or metal–metal bond. A wider search can still find lower ones. A sputtered or ALD film isn't made so, and its structure may differ.", "known_errors": "At three sites in r²SCAN with a whole hole, a 3×3×3 mesh in place of the four k-points changed the cross-section by 1% on average, and moved the edge and peaks by at most 0.1 eV, though a faint peak can come or go. No larger cell was tried, and no second code has repeated a spectrum.", "lab_check": "Six measured peaks of crystalline β-Ga₂O₃, In₂O₃ and Mg(OH)₂ were compared with our nearest ones. On the scale that we had fixed beforehand, from the highest peaks of ZnO and MgO, r²SCAN's with a whole hole were 1.0 eV off on average, or 30% of the peaks' spacing, which misses our bar of 15%. That matched different peaks of MgO, so after seeing the spectra we set the scale here on ZnO alone. On it the miss is 0.5 eV (15%) with a whole hole in either functional, which is no fresh test. Half a hole does as well on the oxides, but gives no separate first peak in the hydroxide. The heights weren't checked, and we found no measured spectrum of a film like these or of a defect.", "series": "O K edges: oxygen vacancies in amorphous In–Zn oxide (In:Zn = 1:1)", "cell": {"name": "cell 2, site 75", "atoms_with_no_defect": "In36 Zn36 O90", "side_Å": 12.77, "film's_density_g/cm³": 6.32}, "charge": "0", "metals_about_the_vacant_site_in_the_perfect_film": "In3Zn", "atoms_within_4_Å_of_the_defect_or_described_below,_by_their_numbers_in_this_cell,_xyz_in_Å": "the vacant site: 0.00 0.00 0.00; Zn 64: -0.32 1.13 -1.31; In 20: -1.92 0.03 0.62; In 14: 1.19 -2.16 -0.44; O 77: 1.62 1.68 -1.28; In 7: 2.37 1.14 0.56; O 155: 2.56 -0.95 0.68; Zn 58: 1.04 -0.96 2.44; O 104: 0.36 -2.54 1.43; O 158: 1.59 -1.15 -2.29; O 156: -0.85 1.99 2.12; O 90: -0.75 -2.73 -1.38; O 159: 1.77 0.92 2.54; O 91: -1.17 2.89 -1.15; Zn 45: -0.84 3.14 0.71; O 109: -0.81 -0.83 3.19; Zn 55: -0.12 -1.57 -3.05; O 86: -0.08 1.18 -3.25; O 112: -3.28 0.44 -1.14; O 82: -2.86 -1.89 1.16; Zn 41: 1.96 0.81 -3.08", "about_this_form": ["In r²SCAN this form's highest filled level lies 0.3 to 0.7 eV under the conduction edge. "], "O": "atom 77", "is": "the most changed O within 4 Å", "neighbours_(and_how_many_O_each_metal_has)": "Zn at 2.02 Å (3 O), Zn at 2.03 Å (5 O), In at 2.06 Å (5 O), In at 2.15 Å (5 O)", "from_the_defect_Å": 2.67, "in_the_perfect_film": "Zn at 1.98 Å (5 O), Zn at 2.05 Å (4 O), In at 2.08 Å (6 O), In at 2.11 Å (5 O)", "moved_from_there_Å": 0.27, "initial-state_shift_in_r²SCAN_eV": 0.17, "of_which_the_change_from_the_perfect_film_eV": 0.38, "absorption_in_the_perfect_film": {"cross-section_in_Mb_at_every_0.5_eV_from_528_eV": {"r²SCAN, whole hole": "0.00 0.00 0.00 0.00 0.01 0.02 0.06 0.13 0.24 0.44 0.69 0.75 0.68 0.65 0.70 0.72 0.62 0.66 0.85 0.96 1.03 1.10 1.01 0.84 0.71 0.60 0.50 0.47 0.45 0.37 0.32 0.28 0.25 0.27 0.29 0.28 0.29 0.31 0.31 0.32 0.35", "r²SCAN, half a hole": "0.00 0.00 0.00 0.01 0.03 0.06 0.10 0.16 0.26 0.46 0.67 0.76 0.71 0.68 0.72 0.66 0.61 0.73 0.84 0.94 1.14 1.28 1.23 1.11 0.99 0.84 0.73 0.69 0.59 0.49 0.41 0.33 0.32 0.35 0.35 0.35 0.35 0.35 0.34 0.36 0.40", "LAK, whole hole": "0.00 0.00 0.00 0.00 0.01 0.03 0.07 0.14 0.25 0.44 0.66 0.70 0.66 0.66 0.71 0.68 0.57 0.64 0.82 0.93 1.00 1.07 0.96 0.79 0.68 0.57 0.48 0.45 0.44 0.37 0.32 0.28 0.25 0.26 0.28 0.28 0.29 0.30 0.31 0.32 0.35"}, "peaks_in_eV_(and_Mb)": {"r²SCAN, whole hole": "533.3 (0.75), 535.3 (0.73), 538.5 (1.10)", "r²SCAN, half a hole": "533.5 (0.76), 535.0 (0.72), 538.6 (1.28)", "LAK, whole hole": "533.3 (0.71), 535.2 (0.71), 538.4 (1.07)"}, "edge_eV": {"r²SCAN, whole hole": 532.04, "r²SCAN, half a hole": 531.95, "LAK, whole hole": 532.01}, "mean_energy_eV": {"r²SCAN, whole hole": 538.59, "r²SCAN, half a hole": 538.87, "LAK, whole hole": 538.58}}, "absorption_with_the_defect": {"cross-section_in_Mb_at_every_0.5_eV_from_528_eV": {"r²SCAN, whole hole": "0.00 0.00 0.00 0.00 0.01 0.03 0.08 0.20 0.38 0.57 0.73 0.78 0.68 0.65 0.77 0.79 0.65 0.63 0.75 0.85 0.88 0.93 0.85 0.72 0.58 0.49 0.43 0.40 0.40 0.38 0.38 0.40 0.37 0.33 0.32 0.32 0.35 0.37 0.36 0.35 0.37", "r²SCAN, half a hole": "0.00 0.00 0.00 0.01 0.04 0.07 0.13 0.27 0.45 0.62 0.76 0.76 0.67 0.73 0.87 0.82 0.72 0.75 0.84 0.90 1.04 1.08 1.04 0.91 0.76 0.64 0.57 0.53 0.50 0.48 0.51 0.49 0.42 0.40 0.38 0.41 0.42 0.40 0.38 0.39 0.43", "LAK, whole hole": "0.00 0.00 0.00 0.00 0.01 0.04 0.09 0.22 0.39 0.55 0.69 0.73 0.65 0.67 0.79 0.76 0.62 0.61 0.72 0.81 0.84 0.89 0.81 0.68 0.56 0.48 0.42 0.39 0.38 0.37 0.37 0.39 0.37 0.32 0.32 0.32 0.34 0.36 0.35 0.34 0.37"}, "peaks_in_eV_(and_Mb)": {"r²SCAN, whole hole": "533.4 (0.78), 535.3 (0.81), 538.5 (0.93)", "r²SCAN, half a hole": "533.2 (0.78), 535.1 (0.88), 538.4 (1.08), 543.1 (0.51), 545.9 (0.42)", "LAK, whole hole": "533.3 (0.74), 535.2 (0.80), 538.4 (0.89), 543.6 (0.39)"}, "edge_eV": {"r²SCAN, whole hole": 531.65, "r²SCAN, half a hole": 531.44, "LAK, whole hole": 531.58}, "mean_energy_eV": {"r²SCAN, whole hole": 538.6, "r²SCAN, half a hole": 538.72, "LAK, whole hole": 538.59}}, "change_from_the_perfect_film_eV": {"edge": {"r²SCAN, whole hole": -0.39, "r²SCAN, half a hole": -0.51, "LAK, whole hole": -0.42}, "mean energy": {"r²SCAN, whole hole": 0.0, "r²SCAN, half a hole": -0.14, "LAK, whole hole": 0.0}}, "run_times": ["r²SCAN ground state, with core levels and field gradients, in VASP, 2 runs (161 to 162 atoms): 638 to 1,083 s each on 16 vCPUs (AMD EPYC).", "r²SCAN single point with a core hole, and its absorption at that density, in VASP, 2 runs (161 to 162 atoms): 1,169 to 1,766 s each on 16 vCPUs (AMD EPYC, Intel Xeon).", "r²SCAN single point with half a core hole, and its absorption at that density, in VASP, 2 runs (161 to 162 atoms): 1,759 to 2,269 s each on 16 vCPUs (AMD EPYC).", "LAK single point with a core hole, and its absorption at that density, in VASP, 2 runs (161 to 162 atoms): 1,942 to 2,473 s each on 16 vCPUs (Intel Xeon).", "LAK ground state, with core levels and field gradients, in VASP, 2 runs (161 to 162 atoms): 597 to 742 s each on 16 vCPUs (AMD EPYC, Intel Xeon)."]}